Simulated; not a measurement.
{"formula": "Sr2MnHfO6", "space_group": "C2/m", "property": "lattice thermal conductivity", "of": {"temperature_K": 300}, "method": {"name": "the phonons' Boltzmann equation with three-phonon, four-phonon and isotope scattering but none by spins, and wave-like tunnelling between branches, on forces from r²SCAN+U", "program": "The DFT code, phono3py 4.13 and FourPhonon 1.3, with our own scripts for the force constants", "known_error": "In our test of r²SCAN near 300 K on 44 crystals that are bonded in three dimensions, it lay typically 13% above single crystals' measured values and 50% above polycrystals', and one in ten was off by a factor of 2. None of those was a metal or a magnet, or held hydrogen."}, "notes": ["The crystal is taken as perfectly ordered, and any mixing of its elements on one kind of site, as in a solid solution, would usually lower the conductivity, and greatly if their masses differ widely.", "The conductivity is a mean over directions, for the perfect lattice as it is at 0 K, whether or not that survives to this temperature.", "The force constants were fitted to the forces in 70 randomly displaced supercells, with Born charges found by perturbation theory with PBEsol+U, on the crystal as relaxed in that, with a U of 3.9 eV on Mn.", "The strongest bonds set the cubic forces' share, which says little of a loosely held atom.", "The carriers' medians are weighted by the heat that each mode carries, and that of the free path needn't be the product of the other two. These medians follow whichever modes still carry the heat, so more scattering can raise them.", "Branches are counted from the lowest at each wavevector.", "The phonons' mesh has 810 wavevectors, and a listed mode's share of the heat is that of all its equivalent wavevectors together. The modes nearest Γ also stand for the longer waves that the mesh misses, so their shares, and those of the lowest frequencies, depend on the mesh. The four-phonon rates are sampled at random, so the lifetime and share of a mode that is scattered mostly that way can be far off.", "Tunnelling between branches is in the conductivity, and is left out of the shares of the heat and of the medians.", "An element's sites are numbered in the order in which the structure lists them.", "The heat capacity and the diffusivity too are the vibrations' alone.", "Wavevectors q are in the reciprocal axes of the conventional cell.", "The values leave out spin–orbit coupling.", "The remaining notes are on the crystal's structure and ground state.", "In our tests on oxides, the gap in r²SCAN with a U missed measured ones by 0.5 eV on average, and was about as often too wide as too narrow.", "r²SCAN+U can choose the wrong magnetic order, or give one to a crystal that really has none."], "caution": "The crystal's structure or ground state is in some doubt; see the notes after the results.", "structure": {"cell": {"a": 9.652, "b": 5.572, "c": 5.593, "beta": 125.35}, "sites": [["Sr", "4i", 0.2505, 0, 0.7516], ["Mn", "2a", 0, 0, 0], ["Hf", "2d", 0, 0.5, 0.5], ["O", "4i", 0.2402, 0, 0.2764], ["O", "8j", 0.0186, 0.2406, 0.7786]], "relaxed_in": "r²SCAN+U (U = 1.7 eV on Mn)", "starting_structure": "a calculated one from the Alexandria database"}, "values": {"conductivity_W_per_m_K": 4.6, "conductivity_by_axis_W_per_m_K": {"a": 4.5, "b": 4.4, "c": 4.9}, "isotopically_pure_conductivity_W_per_m_K": 4.6, "conductivity_in_100_nm_grains_W_per_m_K": 4.0, "conductivity_by_axis_within_one_100_nm_grain_W_per_m_K": {"a": 3.9, "b": 4.0, "c": 4.3}, "frequency_below_which_heat_is_carried_in_100_nm_grains_cm-1": {"50%": 149, "90%": 386}, "percent_of_heat_by_the_lowest_three_branches_in_100_nm_grains": 37, "lattice_thermal_diffusivity_mm2_per_s": 1.7, "isochoric_heat_capacity_MJ_per_m3_K": 2.69, "heat_carriers": {"median_free_path_nm": 4.1, "median_speed_km_per_s": 2.7, "median_lifetime_ps": 1.9, "percent_of_heat_capacity_that_carries_half_the_heat": 6.7}, "frequency_below_which_heat_is_carried_cm-1": {"50%": 117, "90%": 375}, "percent_of_heat_by_frequency_cm-1": {"0 to 50": 13, "50 to 100": 32, "100 to 150": 11, "150 to 200": 17, "200 to 250": 7, "250 to 300": 4, "300 to 350": 4, "350 to 400": 5, "400 to 450": 3, "over 450": 4}, "percent_of_heat_by_branch": {"1": 13, "2": 18, "3": 12, "4": 5, "5": 3, "6": 1, "7 to 30": 47}, "modes_that_carry_the_most_heat": [{"branch": 3, "at": "q = (0, 0, 1/9)", "equivalent_wavevectors": 2, "frequency_cm-1": 54, "speed_km_per_s": 6.4, "lifetime_ps": 17, "percent_of_heat": 2.8}, {"branch": 3, "at": "q = (1/5, 0, −1/9)", "equivalent_wavevectors": 2, "frequency_cm-1": 52, "speed_km_per_s": 6.6, "lifetime_ps": 15, "percent_of_heat": 2.5}, {"branch": 3, "at": "q = (0, 1/9, 0)", "equivalent_wavevectors": 2, "frequency_cm-1": 46, "speed_km_per_s": 6.6, "lifetime_ps": 12, "percent_of_heat": 1.8}, {"branch": 2, "at": "q = (1/5, 0, 0)", "equivalent_wavevectors": 2, "frequency_cm-1": 32, "speed_km_per_s": 3.6, "lifetime_ps": 31, "percent_of_heat": 1.6}, {"branch": 2, "at": "q = (0, 1/9, 1/9)", "equivalent_wavevectors": 4, "frequency_cm-1": 40, "speed_km_per_s": 3.6, "lifetime_ps": 14, "percent_of_heat": 1.2}, {"branch": 2, "at": "q = (0, 0, 1/9)", "equivalent_wavevectors": 2, "frequency_cm-1": 32, "speed_km_per_s": 3.7, "lifetime_ps": 19, "percent_of_heat": 1.1}, {"branch": 4, "at": "q = (1/5, 0, 0)", "equivalent_wavevectors": 2, "frequency_cm-1": 59, "speed_km_per_s": 6.7, "lifetime_ps": 5.5, "percent_of_heat": 1.0}, {"branch": 2, "at": "q = (1/5, 0, −1/9)", "equivalent_wavevectors": 2, "frequency_cm-1": 30, "speed_km_per_s": 3.8, "lifetime_ps": 18, "percent_of_heat": 1.0}], "heat_capacity_weighted_anharmonic_linewidth_percent_of_frequency": 2.4, "cubic_forces_at_classical_thermal_displacements_percent_of_harmonic": 13, "four_phonon_percent_of_heat_carrying_phonons_scattering": 17, "tunnelling_percent_of_conductivity": 10}, "ground_state": {"method": "r²SCAN+U", "program": "dft", "energy_above_hull_meV_per_atom": 0, "magnetic_order": "antiferromagnetic"}, "notes_on_the_results": {"notes": ["The forces are those of the antiferromagnetic state that was calculated, at 0 K. Its spins then have less symmetry than the crystal, so the fit averages the force constants over their domains, and misses the harmonic forces by 0.8%. Heat that the spins carry is left out, and so is their scattering of phonons. That scattering would lower the lattice's part, above all where the spins are disordered. In our test at 300 K, MnF₂, MnO and MnTe, and NiO and Fe₂O₃ with a U, came out at 0.7 to 1.4 times their measured conductivities, but Cr₂O₃ at 3.4 times.", "The conductivity would be 22% higher without four-phonon scattering, and 2% lower in the relaxation-time approximation.", "Our own correction for the longest sound waves, which phono3py's mesh samples poorly, gives 8% of the conductivity.", "The grains' walls are taken to scatter every phonon. The conductivity in grains includes 0.47 W/(m K) of tunnelling, which was calculated again with the walls' scattering added to the modes' widths. The values by axis within one grain include tunnelling.", "Tunnelling isn't calculated again for the mean values without four-phonon scattering and with one isotope of each element, but is held at 0.47 W/(m K).", "By the fitted force constants, the lowest optical mode at Γ is 43 cm⁻¹, with 100% of its kinetic energy on O (66% on O2 and 34% on O1); and the lowest mode of the waves that double the cell, at the zone-boundary point q = (1, 0, 0), is 41 cm⁻¹, with 72% of its kinetic energy on O (72% on O2) and 28% on Sr. A mode can be low because its atoms are heavy, so these shares needn't show which atom is held most loosely.", "A separate calculation of its harmonic spectrum, by frozen waves, found no imaginary mode at its own wavevectors.", "The remaining notes are on the crystal's structure and ground state.", "In rougher runs, whose k-points may differ, another magnetic order lies only 0.4 meV per Mn above the one that is given, and has a gap in r²SCAN+U that is about 0.4 eV wider."]}, "run_times": {"this_property": ["Drawing of randomly displaced supercells: 2 s on 4 vCPUs (AMD EPYC).", "r²SCAN+U single point, 74 runs (spin-polarised): from 15 s (80 atoms, 4 k-points) to 78 s (100 atoms, 4 k-points) on 16 vCPUs, summing to 38 min.", "PBEsol+U single point (20 atoms, 36 k-points, spin-polarised): 27 s on 4 vCPUs (AMD EPYC).", "PBEsol+U relaxation, 3 runs (20 atoms, spin-polarised): from 12 s (36 k-points, 7 steps) to 19 s (150 k-points, 2 steps) on 16 vCPUs (AMD EPYC), summing to 44 s.", "PBEsol+U single point with band energies, 2 runs (20 atoms, 150 k-points, spin-polarised): 25 s (bands at 80 k-points) and 34 s (bands at 142 k-points) on 16 vCPUs (AMD EPYC).", "PBEsol+U DFPT permittivity and Born charges with their ground state (20 atoms, 64 k-points, 216-point k-mesh for the density and further k-points of its own for the field's response, spin-polarised): 3.5 min on 16 vCPUs (AMD EPYC).", "phono3py and FourPhonon, phonon Boltzmann transport with three-phonon scattering and randomly sampled four-phonon processes, after a fit of force constants to given forces (10 atoms, 810 three-phonon q-points): 4.4 min on 16 vCPUs (AMD EPYC).", "Together these used 13 vCPU-hours."]}}